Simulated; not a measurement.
{"formula": "InF2", "space_group": "C2/m", "property": "effective masses", "method": {"name": "r²SCAN without spin–orbit coupling or phonons, as the bare bands' conductivity masses, averaged over each edge's carriers at 300 K", "program": "The DFT code and BoltzTraP2 26.3.1", "known_error": "In our tests against HSE06 with spin–orbit coupling, r²SCAN's mean masses were 8% off for the electrons of 12 semiconductors and 13% off for the holes of nine, which were mostly too light."}, "notes": ["A carrier's mass is the harmonic mean over directions.", "The distance to the next band is the least at one k-point, among the states within 0.1 eV of the edge.", "Coordinates of k are in the reciprocal axes of the conventional cell.", "The remaining notes are on the crystal's structure and ground state.", "The gap of a halide in r²SCAN is typically 25 to 35% too narrow, by our tests."], "structure": {"cell": {"a": 9.671, "b": 3.683, "c": 6.024, "beta": 124.11}, "sites": [["In", "4i", 0.1673, 0, 0.1858], ["F", "4i", 0.215, 0, 0.8313], ["F", "4i", 0.3701, 0, 0.5849]], "relaxed_in": "r²SCAN", "starting_structure": "a calculated one from the Alexandria database"}, "values": {"electron_mass_mₑ": 0.58, "electron_masses_by_direction_mₑ": {"at 16° from [101]": 0.45, "along b": 0.62, "at 15° from [10−1]": 0.75}, "electron_density_of_states_mass_mₑ": 0.58, "effective_density_of_conduction_states_at_300_K_per_cm3": 1.1e+19, "conduction_bottom_at": "zone-boundary point k = (1, 0, 0)", "distance_to_the_next_conduction_band_eV": 2.92, "hole_mass_mₑ": 2.9, "hole_masses_by_direction_mₑ": {"at 3° from a": 2.0, "along b": 2.2, "at 3° from the normal to the ab plane": 11}, "hole_density_of_states_mass_mₑ": 6.1, "effective_density_of_valence_states_at_300_K_per_cm3": 3.8e+20, "valence_top_at": "near k = (1, 0.38, 0)", "distance_to_the_next_valence_band_eV": 2.69}, "ground_state": {"method": "r²SCAN", "program": "dft", "energy_above_hull_meV_per_atom": 0, "magnetic_order": "none"}, "run_times": {"this_property": ["r²SCAN single point with band energies, 6 runs (6 atoms, 96 k-points): from 3 s (bands at 1 k-point) to 11 s (bands at 320 k-points) on 4 vCPUs (AMD EPYC), summing to 51 s.", "BoltzTraP2, band interpolation and Boltzmann transport (6 atoms, 2 bands, 687 irreducible k-points): 15 s on 4 vCPUs (AMD EPYC).", "Together these used 4.4 vCPU-minutes."]}}